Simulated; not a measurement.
{"formula": "Sr2CaZn3Sn4", "space_group": "P-4m2", "property": "plasma frequency and Fermi velocity", "method": {"name": "r²SCAN", "program": "The DFT code and BoltzTraP2 26.3.1", "known_error": "In our tests on 28 metals, its plasma frequencies missed the measured ones by 13% in the median and were mostly too high, most of all in the magnets Fe and FeSn, at 1.7 and 2.6 times the measured."}, "notes": ["BoltzTraP2 interpolated the bands from 3360 irreducible k-points. The sums over the Fermi surface are at 300 K, without spin–orbit coupling. The plasma frequency is Drude's, unscreened. All electrons are taken to have one mean free path λ, which isn't calculated. Correlations that make electrons heavier are left out."], "structure": {"cell": {"a": 4.712, "c": 12.029}, "sites": [["Sr", "2g", 0, 0.5, 0.2649], ["Ca", "1a", 0, 0, 0], ["Zn", "1b", 0.5, 0.5, 0], ["Zn", "2g", 0, 0.5, 0.6298], ["Sn", "1c", 0.5, 0.5, 0.5], ["Sn", "1d", 0, 0, 0.5], ["Sn", "2g", 0, 0.5, 0.8472]], "relaxed_in": "r²SCAN", "starting_structure": "a calculated one from the Alexandria database"}, "values": {"plasma_frequency_eV": 3.59, "rms_fermi_velocity_1e5_m_per_s": 8.2, "resistivity_times_mean_free_path_1e-16_ohm_m2": 35.9, "lowest_plasma_frequency_eV": 0.79, "highest_plasma_frequency_eV": 4.36, "resistivity_times_mean_free_path_along_best_axis_1e-16_ohm_m2": 24.6, "resistivity_times_mean_free_path_along_worst_axis_1e-16_ohm_m2": 469}, "ground_state": {"method": "r²SCAN", "program": "dft", "energy_above_hull_meV_per_atom": 99, "magnetic_order": "none"}, "notes_on_the_results": {"notes": ["The plasma frequency is 4.36 eV in the ab plane and 0.79 along c, with a root mean square of 3.59. On their own k-mesh, these sums have 0.20 states per eV and atom at the Fermi level.", "The resistivity times λ is 24.6 × 10⁻¹⁶ Ω m² in the ab plane and 469 along c, with a harmonic mean of 35.9."]}, "run_times": {"this_property": ["r²SCAN single point with band energies (10 atoms, 196 k-points, bands at 40 k-points): 29 s on 4 vCPUs (AMD EPYC).", "r²SCAN single point with band energies, 11 runs (10 atoms, 196 k-points): from 16 s (bands at 216 k-points) to 79 s (bands at 1,680 k-points) on 16 vCPUs (AMD EPYC), summing to 8.3 min.", "BoltzTraP2, band interpolation and Boltzmann transport, 5 runs (10 atoms): from 4 s (5 bands, 40 irreducible k-points) to 14 s (6 bands, 1,320 irreducible k-points) on 4 vCPUs (AMD EPYC), summing to 40 s.", "BoltzTraP2, band interpolation and Boltzmann transport (10 atoms, 6 bands, 3,360 irreducible k-points): 57 s on 32 vCPUs (Intel Xeon).", "Together these used 2.8 vCPU-hours."]}}